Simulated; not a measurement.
{"material": "amorphous Al₆₈Mg₃₂ oxide", "nominal_atomic_percent": {"Al": 29.06, "Mg": 13.68, "O": 57.26}, "how_its_cells_were_made": "The learned potential PET-MAD-S 1.6 cooled 6 melts of about 102 atoms (starting temperature 3000 to 3300 K) at 65 to 72 K/ps, with its pressure corrected to DFT's, to 45% of their starting temperature, and then to 300 K in a few ps. VASP, in r²SCAN+rVV10 without spin, then relaxed each glass's atoms and volume at 0 K. Springs kept the hot anions from pairing. So fast a quench leaves more disorder than a real glass has, and the composition may really crystallise or unmix.", "cell": "Number 3 of 6. One cell's values scatter about the glass's.", "atoms_in_the_cell": {"Al": 30, "Mg": 14, "O": 59}, "structure": {"method": "A learned potential's quench, last relaxed in r²SCAN+rVV10 by our DFT code.", "cubic_cell_side_angstrom": 10.438, "positions_angstrom": {"Al": [[2.96, 6.7, 0.76], [7.45, 1.64, 7.65], [1.94, 8.49, 3.56], [2.27, 6.25, 5.81], [7.37, 0.09, 4.56], [3.29, 1.57, 0.89], [0.3, 1.63, 1.57], [9.89, 8.15, 9.8], [0.39, 1.06, 4.92], [5.72, 0.41, 9.93], [5.98, 2.95, 4.16], [7.51, 4.46, 6.5], [4.49, 8.93, 4.57], [1.17, 5.89, 8.81], [5.15, 0.96, 6.48], [2.19, 0.86, 7.15], [8.42, 5.22, 2.32], [0.71, 3.76, 3.99], [5.31, 5.86, 8.06], [3.65, 4.19, 2.5], [4.53, 2.62, 8.92], [7.03, 7.99, 3.44], [6.89, 7.95, 9.33], [10.21, 0.33, 8.14], [1.38, 2.91, 9.47], [5.11, 5.68, 5.01], [3.99, 8.64, 8.53], [9.88, 7.7, 2.09], [9.14, 7.03, 7.32], [8.34, 9.86, 1.12]], "Mg": [[5.9, 6.0, 1.17], [1.27, 8.62, 7.03], [6.74, 4.09, 9.71], [9.71, 9.09, 4.64], [6.32, 8.21, 6.38], [9.73, 6.27, 4.74], [0.63, 4.83, 1.39], [5.16, 9.52, 1.89], [0.01, 4.11, 6.72], [3.35, 3.17, 5.93], [2.57, 0.96, 3.52], [8.7, 2.54, 4.13], [7.19, 2.02, 1.36], [2.12, 9.28, 0.62]], "O": [[5.08, 4.46, 3.66], [3.51, 9.66, 3.31], [10.14, 7.76, 6.12], [3.07, 2.67, 9.98], [5.44, 7.37, 4.61], [3.61, 5.12, 5.75], [2.44, 7.79, 2.0], [3.23, 7.95, 9.97], [2.16, 1.63, 5.44], [9.56, 6.15, 1.34], [4.71, 7.38, 7.55], [5.8, 2.34, 10.31], [6.07, 7.74, 1.89], [9.97, 6.64, 8.86], [7.97, 6.37, 3.57], [1.06, 4.2, 8.32], [4.95, 4.26, 8.57], [9.13, 1.0, 1.29], [7.34, 3.68, 5.0], [2.72, 7.79, 5.03], [3.72, 2.4, 2.37], [8.25, 8.6, 10.24], [1.78, 0.71, 1.23], [7.64, 7.75, 7.75], [7.25, 4.41, 1.26], [6.04, 9.7, 3.64], [0.74, 2.05, 3.25], [7.75, 8.76, 5.05], [2.82, 9.73, 7.76], [9.61, 4.18, 3.13], [1.08, 1.49, 8.5], [6.32, 6.24, 9.57], [9.08, 0.6, 4.47], [8.97, 5.43, 6.54], [4.84, 2.19, 5.21], [8.64, 0.83, 8.52], [10.23, 2.79, 5.39], [4.07, 5.41, 1.29], [1.04, 9.99, 4.02], [0.48, 3.06, 0.52], [4.91, 9.71, 6.08], [0.95, 5.13, 5.26], [7.59, 3.4, 7.9], [6.99, 1.84, 3.27], [0.3, 7.54, 3.58], [8.54, 8.81, 2.53], [3.64, 1.93, 7.47], [5.64, 9.19, 9.18], [1.68, 5.77, 0.02], [6.97, 1.0, 6.08], [0.2, 9.18, 8.67], [4.17, 0.15, 0.39], [1.96, 4.46, 2.89], [1.9, 6.72, 7.47], [0.49, 0.11, 6.52], [6.73, 0.09, 0.9], [5.77, 1.21, 8.23], [0.2, 8.67, 0.84], [6.15, 5.54, 6.49]]}}, "density": {"method": "The volume that VASP's r²SCAN+rVV10 gave after the learned potential's quench.", "known_error": "It was 4% from the measured density (root mean square) in 45 oxide glasses and dense films.", "g_per_cm3": 3.06}, "thermal_conductivity": {"method": "Calculated by the harmonic theory of Allen and Feldman, in r²SCAN+rVV10 without spin, by our plane-wave PAW DFT code. That relaxed the cell's atoms again at its volume, to 0.003 eV/Å, and found its force constants by perturbation theory, at 500 eV and Γ. They were interpolated to 4×4×4 wavevectors, with the long-ranged forces of the Born charges. A mode's diffusivity sums its couplings to the others by the heat flux, and we gave that sum's delta function a Gaussian's standard deviation of 1.4 meV, which is four spacings of the lower half of the modes. The modes have Bose–Einstein statistics, and the structure is frozen at every temperature. Anharmonicity, the long free paths of sound waves, any electrons' heat and a film's interfaces are left out.", "known_error": "It usually reads low, and it failed its check on films. For about 55 bulk oxide glasses at room temperature, it gave a median 0.8 of the measured value, and 0.65 to 1.1 for eight in ten. About a quarter of those were measured as diffusivities, which we multiplied by our own heat capacities. For 19 oxide and nitride films the median was 0.8 too, but that range was 0.5 to 1.6, and it predicted the changes between one laboratory's films no better than assuming none. In–Zn and In–Ga–Zn oxides read 0.45 to 0.75, and no oxide of Hf or Zr could be checked. Other temperatures are nearly unchecked, and the cold values can be much lower still, as Si₃N₄'s was at 100 K.", "cautions": ["Some of these results are doubtful; see the notes after them."], "at_300_k_w_per_m_k": 1.5, "along_x_y_and_z_at_300_k_w_per_m_k": [1.51, 1.63, 1.37], "by_temperature_w_per_m_k": {"100 K": 0.591, "150 K": 0.932, "200 K": 1.19, "250 K": 1.37, "300 K": 1.5, "400 K": 1.67, "500 K": 1.76, "600 K": 1.82}, "notes_on_the_results": {"cautions": ["In this cell, halving or doubling the Gaussian changes the value at 100 K by 11%."]}}, "dielectric_response": {"method": "Perturbation theory in r²SCAN+rVV10 by our DFT code, on a shifted 2×2×2 mesh, with the ions' part from the harmonic modes at Γ. One soft mode can dominate that part in a cell.", "known_error": "These weren't themselves checked against measurements. In 356 oxide cells both constants were a median 2% above those of a method in VASP, whose static constant erred by about 25% against measured oxides. That one was 1.6 to 1.8 times too high for five of nine films with much La or Zr, and only 0.4 to 0.6 of the four highest measured constants, those of Nb₂O₅, SrTa₂O₆, LaLuO₃ and a bismuth borate.", "electronic_dielectric_constant": 2.8, "static_dielectric_constant": 8.6, "mean_born_charges_e": {"Al": 2.67, "Mg": 2.01, "O": -1.84}}, "run_times": ["r²SCAN+rVV10 relaxation, perturbation theory with a field and Allen–Feldman sums in our DFT code (103 atoms): 414 s on 16 vCPUs (AMD EPYC)."]}